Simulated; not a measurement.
{"formula": "BaSrF2", "space_group": "R-3m", "property": "electric field gradients and quadrupole couplings", "method": {"name": "r²SCAN", "program": "dft", "known_error": "In our tests on 74 crystals, 83 quadrupole couplings of various elements lay typically 10% from the measured ones, and within 25% four times in five, though small ones can be far off."}, "notes": ["The gradients are for atoms at rest. Vzz is the tensor's principal value of largest size. A coupling is the size of eQVzz/h, for the isotope's tabulated quadrupole moment Q (Stone, IAEA, INDC(NDS)-0833, 2021)."], "caution": "Some of these results are doubtful; see the notes after them.", "structure": {"cell": {"a": 4.45, "c": 19.871}, "sites": [["Ba", "3a", 0, 0, 0], ["Sr", "3b", 0, 0, 0.5], ["F", "6c", 0, 0, 0.3776]], "relaxed_in": "r²SCAN", "starting_structure": "a calculated one from the Alexandria database"}, "values": {"sites": {"Ba": {"Vzz_1e21_V_per_m2": 16.0, "asymmetry": 0.0, "Vzz_axis": "along c", "isotope": "137Ba", "quadrupole_coupling_size_MHz": 91.5, "highest_NQR_line_MHz": 45.8}, "Sr": {"Vzz_1e21_V_per_m2": -7.23, "asymmetry": 0.0, "isotope": "87Sr", "quadrupole_coupling_size_MHz": 53.3, "highest_NQR_line_MHz": 8.89}, "F": {"Vzz_1e21_V_per_m2": -0.45, "asymmetry": 0.0}}}, "ground_state": {"method": "r²SCAN", "program": "dft", "energy_above_hull_meV_per_atom": 79, "magnetic_order": "none"}, "notes_on_the_results": {"notes": ["At Sr and F, a coarser mesh of k-points may change the gradient by up to a quarter, or by 0.04 × 10²¹ V/m² where it is small."]}, "run_times": {"this_property": ["r²SCAN single point with electric field gradients, 2 runs (4 atoms): 7 s (4,000 k-points) and 15 s (10,584 k-points) on 16 vCPUs."]}}